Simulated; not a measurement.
{"formula": "Ag3SnF7", "space_group": "Cm", "property": "band gap under pressure", "method": {"name": "r²SCAN, from cells of slightly less and more volume with the shape and atoms relaxed, at 0 K", "program": "dft", "known_error": "In our tests of r²SCAN on nine mostly stiff crystals without moments, the gap's dE/d ln V was on average 1.0 eV from the measured one and its dE/dP 7 meV per GPa, though a soft crystal's error per GPa can be many times that."}, "notes": ["The slopes leave out spin–orbit coupling, which can change them.", "The remaining notes are on the crystal's structure and ground state.", "r²SCAN puts Cu's and Ag's filled d levels too high, so such a compound's gap is typically 1 to 2 eV too narrow, and can close.", "With spin–orbit coupling a gap in r²SCAN is usually too narrow, so it needn't be nearer the real one than the gap without."], "caution": "Some of these results are doubtful; see the notes after them.", "values": {"gap_slope_with_pressure_meV_per_GPa": -27.1, "gap_slope_with_log_volume_eV": 1.53, "least_direct_gap_slope_with_log_volume_eV": null, "hydrostatic_bulk_modulus_GPa": 56.2}, "structure": {"cell": {"a": 7.939, "b": 7.881, "c": 5.92, "beta": 121.99}, "sites": [["Ag", "2a", 0, 0, 0], ["Ag", "4b", 0.0093, 0.2472, 0.3947], ["Sn", "2a", 0.4781, 0, 0.8682], ["F", "2a", 0.2142, 0, 0.4928], ["F", "2a", 0.3209, 0, 0.038], ["F", "2a", 0.637, 0, 0.6998], ["F", "4b", 0.178, 0.3436, 0.1707], ["F", "4b", 0.4046, 0.2462, 0.734]], "relaxed_in": "r²SCAN", "starting_structure": "a calculated one from the Alexandria database"}, "ground_state": {"method": "r²SCAN", "program": "dft", "energy_above_hull_meV_per_atom": 30, "band_gap_eV": 1.41, "band_gap_with_spin_orbit_eV": 1.31, "magnetic_order": "none"}, "notes_on_the_results": {"notes": ["With 2% less and more volume (steps of 0.02 in ln V), and the shape and atoms relaxed, the pressure changes by +1.17 and −1.07 GPa, which is a bulk modulus of 56.2 GPa. Each 1% of volume changes a by 0.50%, b by 0.13% and c by 0.84%, and the angles too.", "The r²SCAN gap changes by −28 meV when squeezed and by +33 meV when stretched, so dE/d ln V is 1.53 eV and dE/dP is −27.1 meV per GPa.", "The least direct gap changes by −12 meV when squeezed and by +24 meV when stretched. Those make no single slope. The squeezed side alone gives a dE/d ln V of 0.62 eV and the stretched side 1.21, and neither counts as a result."]}, "run_times": {"this_property": ["r²SCAN relaxation in a fixed cell, 9 runs (11 atoms, 252 k-points): from 15 s (2 steps) to 27 s (5 steps) on 16 vCPUs (AMD EPYC), summing to 3.2 min.", "r²SCAN single point with band energies, 3 runs (11 atoms, 60 k-points): from 23 s (bands at 68 k-points) to 24 s (bands at 74 k-points) on 4 vCPUs (AMD EPYC), summing to 70 s.", "Together these used 56 vCPU-minutes."]}}